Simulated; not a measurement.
{"formula": "Ag3ClF3", "space_group": "P-1", "property": "Bader charges", "method": {"name": "r²SCAN, with Bader's analysis of the density", "program": "our DFT code", "known_error": "In our tests on over 100 crystals, our DFT code's and VASP's mean charges of an element differed by 0.01 e in the median, and by about 0.3 e at most, in perchlorates, where our DFT code's match a calculation with all the electrons."}, "notes": ["Sites are numbered by element in the order of the structure's list, and are given only where an element's atoms differ by 0.05 e or more.", "A Bader charge is not an oxidation state: in a salt it's usually smaller, and in an alloy it also counts how the atoms share the space.", "Our own script averages the atoms' charges, and gives any maximum of the density on a bond between two like atoms of a non-metal or metalloid to those atoms.", "The remaining notes are on the crystal's structure and ground state.", "r²SCAN can choose the wrong magnetic order, or give one to a crystal that really has none."], "caution": "The crystal's structure or ground state is in some doubt; see the notes after the results.", "structure": {"cell": {"a": 3.506, "b": 6.337, "c": 10.969, "alpha": 84.48, "beta": 90.39, "gamma": 79.08}, "sites": [["Ag", "2i", 0.1447, 0.1942, 0.2702], ["Ag", "2i", 0.1792, 0.2006, 0.8901], ["Ag", "2i", 0.5804, 0.3053, 0.5873], ["Cl", "2i", 0.4298, 0.5149, 0.1955], ["F", "2i", -0.0719, 0.6852, 0.5583], ["F", "2i", 0.2308, 0.0669, 0.0972], ["F", "2i", 0.1818, 1.0649, 0.6824]], "relaxed_in": "r²SCAN", "starting_structure": "a calculated one from the Alexandria database"}, "values": {"mean_charges_e": {"Ag": 0.88, "Cl": -0.51, "F": -0.71}, "charges_of_unlike_sites_e": {"Ag1": 1.03, "Ag2": 0.81, "Ag3": 0.79}, "mean_basin_volumes_Å3": {"Ag": 18.1, "Cl": 24.5, "F": 13.4}}, "ground_state": {"method": "r²SCAN", "program": "our DFT code", "energy_above_hull_meV_per_atom": 16, "magnetic_order": "antiferromagnetic"}, "notes_on_the_results": {"notes": ["The remaining notes are on the crystal's structure and ground state.", "The crystal's relaxation moved far from the starting structure.", "Without a U, the gap in r²SCAN of a compound with moments on an open d shell can be several times too narrow."]}, "run_times": {"this_property": ["Our DFT code, r²SCAN single point with Bader charges (14 atoms, 180 k-points, spin-polarised): 60 s on 16 vCPUs (AMD EPYC)."]}}